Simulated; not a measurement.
{"formula": "BiGeSbO6", "space_group": "P312", "property": "band gap", "method": {"name": "HSE06, without phonons or spin–orbit coupling, but for the values that name the coupling", "program": "dft", "known_error": "In our tests on 56 compounds of Tl, Pb or Bi, HSE06 without spin–orbit coupling missed the measured gap by 0.5 eV on average, and was usually too wide."}, "notes": ["HSE06's band edges were sought on its k-mesh, at points where the ground state's bands lie at or near their edges, and where its own levels pointed to a narrower gap. So a place that symmetry doesn't fix is usually taken from those bands, and is only rough.", "The change that spin–orbit coupling makes to the gap is from HSE06 made self-consistent with it.", "In our tests on 16 gaps under 4 eV, HSE06 with the coupling was 0.2 eV narrower than measured on average, and it can be 1 eV narrower in an ionic crystal.", "Coordinates of k are in the reciprocal axes of the conventional cell."], "structure": {"cell": {"a": 5.139, "c": 5.016}, "sites": [["Bi", "1a", 0, 0, 0], ["Ge", "1d", "1/3", "2/3", 0.5], ["Sb", "1f", "2/3", "1/3", 0.5], ["O", "6l", 0.0118, 0.3778, 0.2868]], "relaxed_in": "r²SCAN", "starting_structure": "a calculated one, made by putting other elements into a structure from the Materials Project or the Crystallography Open Database and relaxing it with the learned potential PET-OMat"}, "values": {"band_gap_eV": 3.74, "gap_type": "indirect", "valence_top_at": "near k = (0.33, 0.33, 0.17)", "conduction_bottom_at": "A", "least_direct_gap_eV": 4.18, "least_direct_gap_at": "A", "band_gap_with_spin_orbit_eV": 3.19, "least_direct_gap_with_spin_orbit_eV": 3.49}, "ground_state": {"method": "r²SCAN", "program": "dft", "energy_above_hull_meV_per_atom": 4, "band_gap_eV": 3.03, "band_gap_with_spin_orbit_eV": 2.53, "magnetic_order": "none"}, "run_times": {"this_property": ["HSE06 single point with band energies, 2 runs (9 atoms, 4×4×4 k-mesh): 16 s (bands at 1 k-point) and 19 s (bands at 3 k-points) on 16 vCPUs (AMD EPYC).", "HSE06+SOC single point with band energies (9 atoms, 4×4×4 k-mesh, bands at 1 k-point): 1.8 min on 16 vCPUs (AMD EPYC).", "Together these used 38 vCPU-minutes."]}}